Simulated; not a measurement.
{"formula": "LaSe2F", "space_group": "Pm", "property": "spin–orbit splittings at the band edges", "method": {"name": "r²SCAN with spin–orbit coupling", "program": "dft", "known_error": "In our tests on 11 semiconductors with no atom heavier than tellurium, r²SCAN's split-off energies were typically 5% under the measured ones (in Carrier and Wei, arXiv:cond-mat/0403409), while its gaps are usually too narrow, and its spin splittings have had only one test against measurement (Sakano et al., arXiv:1205.3005)."}, "notes": ["The bands, and so the gap, were made self-consistent with spin–orbit coupling, with no atom moved.", "Coordinates of k are in the reciprocal axes of the conventional cell."], "caution": "Some of these results are doubtful; see the notes after them.", "structure": {"cell": {"a": 6.462, "b": 4.273, "c": 7.392, "beta": 100.64}, "sites": [["La", "1a", 0, 0, 0], ["La", "1b", 0.2775, 0.5, 0.6537], ["Se", "1a", 0.352, 0, 0.3645], ["Se", "1a", 0.9955, 0, 0.4082], ["Se", "1b", 0.6612, 0.5, 1.001], ["Se", "1b", 0.7599, 0.5, 0.7047], ["F", "1a", 0.2635, 0, 0.8008], ["F", "1b", 0.1669, 0.5, 0.9832]], "relaxed_in": "r²SCAN+rVV10", "starting_structure": "a calculated one from the Alexandria database"}, "values": {"r²SCAN_gap_without_the_coupling_eV": 0.75, "r²SCAN_gap_with_the_coupling_eV": 0.74, "valence_top_at": "zone-boundary point k = (0.5, 0, −0.5)", "conduction_bottom_at": "zone-boundary point k = (0.5, 0, −0.5)", "valence_spin_splitting_meV": 0, "valence_spin_splitting_coefficient_α_eV_Å": 0.07, "conduction_spin_splitting_meV": 0, "conduction_spin_splitting_coefficient_α_eV_Å": 0.05}, "ground_state": {"method": "r²SCAN+rVV10", "program": "dft", "energy_above_hull_meV_per_atom": 114, "magnetic_order": "none"}, "notes_on_the_results": {"notes": ["r²SCAN's gap with the coupling, 0.74 eV, is well under HSE06's with spin–orbit coupling, 1.33, which can make the spin splittings many times too large.", "Without the coupling, neither edge is a threefold level that lies clear of the other bands, so no split-off energy is given.", "Spins at the valence edge: the band's two branches lie within 1 meV of each other. Near the zone-boundary point k = (0.5, 0, −0.5) they part by 2αk, with a linear coefficient α of 0.07 eV Å along [0 1 0] and next to nothing across it. The spins keep mostly to one axis, roughly along [1 0 −3]. Their component along it makes up 96% of their squared length, with each direction of k weighted by its splitting squared. Rashba's pattern makes up 68% of the spins' squared length, with the same weights.", "Spins at the conduction edge: the band's two branches lie within 1 meV of each other. Near the zone-boundary point k = (0.5, 0, −0.5) they part by 2αk, with a linear coefficient α of 0.05 eV Å along [0 1 0], under 0.05 roughly along [3 0 −1], and next to nothing at right angles to both. The spins circle round the point at right angles to k, in Rashba's pattern. Their component along any one axis makes up at most 78% of their squared length, with each direction of k weighted by its splitting squared. Rashba's pattern makes up 91% of the spins' squared length, with the same weights.", "The remaining notes are on the crystal's structure and ground state.", "At its size, the gap in r²SCAN+rVV10 is typically 20 to 40% too narrow, by our tests, and can be under half the real one."]}, "run_times": {"this_property": ["r²SCAN single point, 2 runs (8 atoms): 9 s (48 k-points) and 20 s (180 k-points) on 4 vCPUs (AMD EPYC).", "r²SCAN single point with band energies (8 atoms, 120 k-points, bands at 193 k-points): 11 s on 16 vCPUs (AMD EPYC).", "r²SCAN single point with band energies (8 atoms, 120 k-points, bands at 5 k-points): 14 s on 4 vCPUs (AMD EPYC).", "r²SCAN+SOC single point with band energies (8 atoms, 80 k-points, with a search for the band edges over many further k-points): 35 s on 16 vCPUs (AMD EPYC).", "Together these used 15 vCPU-minutes."]}}